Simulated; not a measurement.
{"formula": "Mg5Pd6Bi", "space_group": "Cmmm", "property": "relaxed structure and formation energy", "method": {"name": "r²SCAN", "program": "our DFT code", "known_error": "On alloys and other crystals with few anions or none in our tests, it missed measured formation enthalpies by 0.05 eV per atom and volumes by 1.5% on average. Its competing phases and elements may have used any of our builds. Put on one zero, their energies agreed within 0.13 meV per atom in nine of ten, but about one magnetic run in fifty ended in another state."}, "notes": ["A learned potential took the relaxation's first steps, and DFT finished it. No distortion of lower symmetry was looked for, except any that an order of spins or orbitals brings, so the crystal may be unstable against one.", "The values with spin–orbit coupling rest on a further run, with no atom moved. All the others leave it out. In our tests on six compounds, our DFT code and VASP differed by 0.01 eV per atom on average in the coupling's effect on the formation energy.", "The hull is built from a list of measured and predicted phases of these elements, in the same method. Most of those were relaxed by a learned potential and then loosely by DFT, which in a few left the potential's cell as it was.", "In our tests the cohesive energies of 22 transition metals missed by 0.4 eV per atom on average, and a compound carries its elements' errors in proportion.", "Without spin–orbit coupling, which lowers free atoms of Tl, Pb, Bi and Po, the cohesive energy is too high.", "The states at the Fermi level are averaged over about 0.1 eV.", "A label such as Mg1 counts that element's sites, in the structure's order.", "The formation energy is relative to hcp Mg, fcc Pd (ferromagnetic in r²SCAN, unlike the real metal; the moments lower that metal by about 10 meV per Pd atom) and rhombohedral Bi."], "structure": {"cell": {"a": 4.552, "b": 13.704, "c": 6.388}, "sites": [["Mg", "2a", 0, 0, 0], ["Mg", "4i", 0, 0.333, 0], ["Mg", "4j", 0, 0.3311, 0.5], ["Pd", "4l", 0, 0.5, 0.2341], ["Pd", "8n", 0, 0.1715, 0.2461], ["Bi", "2d", 0, 0, 0.5]], "relaxed_in": "r²SCAN", "before_relaxation": {"source": "a calculated one from the Alexandria database", "space_group": "P2/m", "cell": {"a": 4.51, "b": 6.64, "c": 7.137, "beta": 106.91}, "sites": [["Mg", "1a", 0, 0, 0], ["Mg", "2m", 0.3322, 0, 0.6653], ["Mg", "2n", 0.3302, 0.5, 0.6612], ["Pd", "2j", 0.5, 0.2317, 0], ["Pd", "4o", 0.1724, 0.2441, 0.3421], ["Bi", "1b", 0, 0.5, 0]]}}, "values": {"formation_energy_eV_per_atom": -0.618, "energy_above_hull_meV_per_atom": 29, "cohesive_energy_eV_per_atom": 3.57, "band_gap_eV": 0.0, "states_at_fermi_level_per_eV_per_atom": 0.35, "unenhanced_sommerfeld_coefficient_mJ_per_K2_per_mol_of_atoms": 0.83, "density_g_per_cm3": 8.08, "volume_Å3_per_atom": 16.61, "magnetic_order": "none", "formation_energy_with_spin_orbit_eV_per_atom": -0.599, "band_gap_with_spin_orbit_eV": 0.0, "states_at_fermi_level_with_spin_orbit_per_eV_per_atom": 0.35, "dimensions_of_bonding": 3, "is_polar": false, "nearest_neighbours_Å": {"Mg–Pd": 2.71, "Pd–Bi": 2.84}, "neighbours": {"Mg1": "8 Pd (4 at 2.72 and 4 at 2.83 Å), 2 Bi at 3.19 Å and 4 Mg at 3.23 Å", "Mg2": "8 Pd (2 at 2.71, 2 at 2.73 and 4 at 2.77 Å) and 6 Mg (2 at 3.19, 2 at 3.22 and 2 at 3.23 Å)", "Mg3": "8 Pd (2 at 2.72, 4 at 2.80 and 2 at 2.87 Å), 4 Mg (2 at 3.18 and 2 at 3.19 Å) and 2 Bi at 3.25 Å", "Pd1": "6 Mg (2 at 2.72, 2 at 2.73 and 2 at 2.87 Å), 2 Bi at 2.84 Å and 5 Pd (1 at 2.99 and 4 at 3.27 Å)", "Pd2": "7 Mg at 2.71 to 2.83 Å, 1 Bi at 2.86 Å and 6 Pd at 3.13 to 3.27 Å", "Bi": "8 Pd (4 at 2.84 and 4 at 2.86 Å) and 6 Mg (2 at 3.19 and 4 at 3.25 Å)"}, "lowest_mixture_of_other_formulas": [{"formula": "MgPd", "space_group": "Pm-3m", "share_of_atoms": 0.833, "formation_energy_eV_per_atom": -0.717, "structure_is_from": "the Materials Project"}, {"formula": "PdBi", "space_group": "P6_3/mmc", "share_of_atoms": 0.167, "formation_energy_eV_per_atom": -0.298, "structure_is_from": "the Materials Project"}], "energy_above_that_mixture_meV_per_atom": 29}, "notes_on_the_results": {"notes": ["The crystal's relaxation began in space group P2/m with 12 atoms in the primitive cell, and ended within 0.03 Å of the higher symmetry of space group Cmmm.", "Another structure of this formula, one from Alexandria in space group P2/m, lies 1 meV per atom below the crystal, which counts as a tie, and has nearly the same volume.", "No lower state came from starting with parallel spins."]}, "run_times": {"relaxation_and_ground_state": ["The learned potential PET-MAD, first guess at the structure, which DFT may not use (12 atoms): 15 s on 4 vCPUs (AMD EPYC).", "Our DFT code, r²SCAN single point, 5 runs (12 atoms): from 10 s (160 k-points, light settings) to 24 s (432 k-points) on 4 vCPUs (AMD EPYC), summing to 93 s.", "Our DFT code, r²SCAN relaxation, 2 runs (12 atoms): 19 s (432 k-points, 5 steps) and 25 s (192 k-points, 8 steps) on 16 vCPUs (AMD EPYC).", "Our DFT code, r²SCAN single point with band energies (12 atoms, 216 k-points, bands at 214 k-points): 9 s on 16 vCPUs (AMD EPYC).", "Our DFT code, r²SCAN single point with density of states (12 atoms, 135 k-points, 1,080-point k-mesh for the density of states): 10 s on 16 vCPUs (AMD EPYC).", "Our DFT code, r²SCAN+SOC single point with density of states (12 atoms, 135 k-points, 1,080-point k-mesh for the density of states): 45 s on 16 vCPUs (AMD EPYC).", "Together these used 36 vCPU-minutes."]}}